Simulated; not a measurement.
{"fragment": "HCN", "formula": "CHN", "face": "η₂-CuAl(001)", "about": "Part of a network of reactions for the thermal atomic layer deposition of CuAl on itself. The slab was cut from the crystal at rev-vdW-DF2's lattice (a = 12.064, b = 4.085, c = 6.914 Å), and is 11.3 Å thick, with its lowest 70% of atoms held and Al and Cu outermost. That cell is monoclinic, with β = 124.9°. In rev-vdW-DF2 it had the lowest surface energy of 43 endings of 6 low-index faces that aren't polar, each in its smallest cell, at chemical potentials midway between those of the film's equilibria with its two neighbouring solids. In rev-vdW-DF2's tests of this slab with Cl, CO and an adatom, a finer k-mesh than the energies' moved an energy of adsorption by up to 0.02 eV (1.6%), a wider cell (where the site was the same) by 0.01 eV (1.1%), and more held layers by 0.05 eV (3.6%), where the percentages are of those energies' mean size. The film is taken to be this form of the crystal, though it may grow in another, or be amorphous.", "method": "Plane-wave PAW DFT. rev-vdW-DF2 made the structures and vibrations, from starts that learned potentials proposed, and r²SCAN+rVV10, optB88-vdW and RPBE are single points on those structures. optB88-vdW is close kin to rev-vdW-DF2, so their agreement shows little, and RPBE has no dispersion, so it binds large fragments too weakly. A star marks what is adsorbed. Each fragment is alone in its cell on a clean face, where a film that grows is crowded and rough. Energies are electronic, with no zero-point energy unless they say so. The slab is Al60Cu55, with its lowest 80 atoms held, in a cell of 1.23 nm² by 27.5 Å, with a dipole correction. Its k-mesh is 2×2 shifted for structures and 3×3 shifted for energies, which are extrapolated from a Gaussian smearing of 0.2 eV. Each energy had a search for lower electronic states. rev-vdW-DF2's also tested for a magnet, and the other methods have spin only where it found one. Free molecules and solids were relaxed in rev-vdW-DF2 too, in cells and meshes of their own, and each method has one cutoff for them and the slab. Atoms count as bonded within 1.22 times the sum of their covalent radii plus 0.1 Å, and hollows of different stacking aren't told apart. Wavenumbers are with the slab held still, so by the reduced mass the stretch of a bond to one of its atoms is too low, by up to about half where that atom is much the lighter.", "search": "The learned potential PET-MAD relaxed 40 starts, which were made by docking it at random sites. It then tried 16 changes to the lowest. Another learned potential relaxed 96 more starts. DFT relaxed 5 of the proposed structures.", "known_errors": ["Against 9 binding energies of H, O and small molecules on Ru, Rh and Ir, derived from measurements, the mean absolute error was 0.33 eV (29% of the mean size) in rev-vdW-DF2, 0.49 (43%) in r²SCAN+rVV10, 0.33 (29%) in optB88-vdW and 0.29 (25%) in RPBE. In rev-vdW-DF2, all of them were too strong. RPBE's error is mostly that of NH₃ and two alkanes, which it binds too weakly or not at all. In rev-vdW-DF2, 7 differences between them of over 0.2 eV (0.61 on average) were 25% off, and 100% had the right sign. So rev-vdW-DF2 missed our pass mark (0.2 eV and 25%, with differences under 50% off and 85% right in sign). Trends between faces are barely tested. No measured case had a halogen, a precursor or a large ligand, or was on Mo or a compound.", "A random 75 early fragments were searched again, about three times as hard and from another seed. In rev-vdW-DF2 that found a state over 0.1 eV lower (3% of a mean formation energy) in 6 of them, by at most 0.8 eV. The larger ones among them had had about 50 to 65 starts on PET-MAD, where later ones have 112."], "adsorption_energy_eV": {"reaction": "HCN(g) → HCN*", "rev-vdW-DF2": -1.39, "r²SCAN+rVV10": -1.35, "optB88-vdW": -1.5, "RPBE": -0.89, "range": "0.61 eV, 48% of their mean size (0.15 eV without RPBE)", "signs": "agree"}, "formation_energy_eV": {"reaction": "CH4(g) + NH3(g) → HCN* + 3 H2(g)", "rev-vdW-DF2": 1.82, "r²SCAN+rVV10": 2.23, "optB88-vdW": 1.6, "RPBE": 2.31, "range": "0.71 eV, 36% of their mean size (0.63 eV without RPBE)", "signs": "agree"}, "desorption": {"about": "Whole, by detailed balance with an ideal gas, assuming that every collision sticks with no barrier, on 15 sites a nm². It may react sooner. The adsorbate's atoms vibrate harmonically on a rigid slab, with imaginary modes and those under 50 cm⁻¹ raised to that, which understates the entropy of what is loosely bound.", "°C": [200, 300, 400], "rev-vdW-DF2_zero_point_change_on_adsorbing_eV": 0.05, "free_energy_of_adsorption_at_10_Pa_eV": {"rev-vdW-DF2": [-0.19, 0.06, 0.3], "r²SCAN+rVV10": [-0.15, 0.1, 0.34], "optB88-vdW": [-0.3, -0.05, 0.19], "RPBE": [0.31, 0.56, 0.8]}, "log10_rate_constant_per_s": {"rev-vdW-DF2": [2.2, 4.6, 6.4], "r²SCAN+rVV10": [2.6, 5.0, 6.7], "optB88-vdW": [1.0, 3.7, 5.6], "RPBE": [7.5, 9.0, 10.1], "range": [6.5, 5.3, 4.5], "range_without_RPBE": [1.6, 1.3, 1.1]}}, "in_rev-vdW-DF2": {"bonded": "C to 1 Al; N to 1 Al", "bonds_to_the_slab_Å": {"C1–Al(s)": [2.09], "N3–Al(s)": [1.88]}, "own_bonds_Å": {"C1–H2": 1.11, "C1–N3": 1.26}, "bader_charge_e": -1.27, "bader_charges_e": {"C1": 0.17, "H2": 0.03, "N3": -1.48}, "work_function_eV": {"clean": 4.09, "with_it": 4.35}, "largest_move_of_a_slab_atom_Å": 0.46, "wavenumbers_cm-1": "112 237 289 388 453 695 1155 1562 2809", "poses_and_their_eV_above_it_on_the_structures_mesh": [["C to 1 Al; N to 1 Al", 0.0], ["C to 1 Al and 1 Cu; N to 2 Al and 1 Cu", 0.24], ["C to 1 Al and 1 Cu; N to 1 Al and 1 Cu", 0.5], ["C to 2 Al; N to 1 Al and 1 Cu", 0.64], ["C to 1 Al and 1 Cu; N to 1 Al", 0.67]], "structure_Å": "C1 0.00 0.00 1.99; H2 -0.37 -0.20 3.02; N3 1.15 0.48 1.81; Al(s) -1.14 -0.51 0.32; Al(s) 2.01 0.97 0.22"}, "run_times": ["a search for a fragment's poses with the learned potential PET-MAD (118 atoms): 256 s on 16 vCPUs (AMD EPYC).", "relaxations with a learned potential, and not DFT (118 atoms): 14 s on one shared H100.", "rev-vdW-DF2 relaxation of a slab, 6 runs (115 to 118 atoms): 109 to 174 s each on 16 vCPUs (AMD EPYC, Intel Xeon).", "rev-vdW-DF2 single point on a slab, with a search for lower electronic states, 3 runs (115 to 118 atoms): 61 to 1,007 s each on 16 vCPUs (Intel Xeon).", "r²SCAN+rVV10 single point on a slab, with a search for lower electronic states, 2 runs (115 to 118 atoms): 171 to 210 s each on 16 vCPUs (AMD EPYC).", "optB88-vdW single point on a slab, with a search for lower electronic states, 2 runs (115 to 118 atoms): 152 to 266 s each on 16 vCPUs (Intel Xeon).", "RPBE single point on a slab, with a search for lower electronic states, 2 runs (115 to 118 atoms): 43 to 53 s each on 16 vCPUs (AMD EPYC, Intel Xeon).", "rev-vdW-DF2 force constants of an adsorbate by finite differences in the DFT code (118 atoms): 863 s on 16 vCPUs (AMD EPYC)."]}